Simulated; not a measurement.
{"formula": "TiIr3Zn2", "space_group": "Cmmm", "property": "plasma frequency and Fermi velocity", "method": {"name": "r²SCAN", "program": "The DFT code and BoltzTraP2 26.3.1", "known_error": "In our tests on 28 metals, its plasma frequencies missed the measured ones by 13% in the median and were mostly too high, most of all in the magnets Fe and FeSn, at 1.7 and 2.6 times the measured."}, "notes": ["BoltzTraP2 interpolated the bands from 516 irreducible k-points. The sums over the Fermi surface are at 300 K, without spin–orbit coupling. The plasma frequency is Drude's, unscreened. All electrons are taken to have one mean free path λ, which isn't calculated. Correlations that make electrons heavier are left out."], "structure": {"cell": {"a": 4.293, "b": 12.876, "c": 6.026}, "sites": [["Ti", "4i", 0, 0.1622, 0], ["Ir", "4k", 0, 0, 0.2549], ["Ir", "8n", 0, 0.3323, 0.2495], ["Zn", "2b", 0.5, 0, 0], ["Zn", "2c", 0.5, 0, 0.5], ["Zn", "4j", 0, 0.1682, 0.5]], "relaxed_in": "r²SCAN", "starting_structure": "a calculated one from the Alexandria database"}, "values": {"plasma_frequency_eV": 4.68, "rms_fermi_velocity_1e5_m_per_s": 8.03, "resistivity_times_mean_free_path_1e-16_ohm_m2": 18.5, "lowest_plasma_frequency_eV": 4.34, "highest_plasma_frequency_eV": 5.03, "resistivity_times_mean_free_path_along_best_axis_1e-16_ohm_m2": 16.3, "resistivity_times_mean_free_path_along_worst_axis_1e-16_ohm_m2": 20.1}, "ground_state": {"method": "r²SCAN", "program": "dft", "energy_above_hull_meV_per_atom": 7, "magnetic_order": "none"}, "notes_on_the_results": {"notes": ["The plasma frequency is 5.03 eV along a, 4.64 along b and 4.34 along c, with a root mean square of 4.68. On their own k-mesh, these sums have 0.18 states per eV and atom at the Fermi level.", "The resistivity times λ is 16.3 × 10⁻¹⁶ Ω m² along a, 19.3 along b and 20.1 along c, with a harmonic mean of 18.5."]}, "run_times": {"this_property": ["r²SCAN single point with band energies, 5 runs (12 atoms, 270 k-points): from 9 s (bands at 88 k-points) to 24 s (bands at 320 k-points) on 16 vCPUs (AMD EPYC), summing to 89 s.", "BoltzTraP2, band interpolation and Boltzmann transport, 3 runs (12 atoms, 5 bands): from 6 s (216 irreducible k-points) to 8 s (516 irreducible k-points) on 4 vCPUs (AMD EPYC), summing to 22 s.", "Together these used 25 vCPU-minutes."]}}